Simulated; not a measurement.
{"formula": "Mg4Ta2O9", "space_group": "P-3c1", "property": "the optical frequencies, with the atoms that move in each", "method": {"name": "lattice dynamics at Γ, starting from the crystal as relaxed in revPBE+D3", "program": "our DFT code", "run_in": "revPBE+D3", "as_run": ["Our DFT code calculated the vibrations at Γ by perturbation theory in revPBE+D3, for the relaxed crystal."], "in_general": "The harmonic frequencies at the zone centre of the primitive cell are calculated in the ground state's own method and magnetic order, for a metal or an insulator. They leave out the longitudinal shift, anharmonicity and the rest of the zone, so they can't show that a crystal is stable. Against 15 or more crystals' measurements, r²SCAN's and HSE06's highest frequency was typically 2 or 3% off, more if soft. Our DFT code gives the force constants, or VASP the forces on displaced atoms, from which our own scripts take them. The scripts impose the crystal's symmetry and the acoustic sum rule, and find the modes."}, "notes": ["Our DFT code calculated the vibrations at Γ by perturbation theory in revPBE+D3, for the relaxed crystal."], "values": {"lowest_optical_vibration_at_Γ_in_cm⁻¹": 75, "highest_vibration_at_Γ_without_the_longitudinal_shift_in_cm⁻¹": 803}, "structure": {"cell": {"a": 5.17, "c": 14.028}, "sites": [["Mg", "4d", "1/3", "2/3", 0.0171], ["Mg", "4d", "1/3", "2/3", 0.3091], ["Ta", "4c", 0, 0, 0.1425], ["O", "6f", 0.2897, 0, 0.25], ["O", "12g", 0.0279, 0.3472, 0.9154]], "relaxed_in": "revPBE+D3", "starting_structure": "a measured one from the Crystallography Open Database"}, "notes_on_the_results": {"notes": ["Optical vibrations at Γ in cm⁻¹, each with the element that has the largest share of its kinetic energy: 75 (×2, 71% Ta), 81 (×2, 66% Ta), 114 (×2, 89% Ta), 116 (85% Ta), 186 (71% Ta), 187 (58% Mg), 193 (60% Ta), 208 (61% Mg), 212 (×2, 55% O), 217 (88% Mg), 234 (×2, 46% Mg), 244 (60% Mg), 248 (×2, 90% O), 259 (×2, 84% O), 267 (83% Mg), 282 (77% O), 295 (×2, 61% O), 298 (×2, 54% Mg), 304 (×2, 50% Mg), 313 (×2, 48% Mg), 319 (84% Mg), 320 (×2, 64% O), 327 (72% Mg), 329 (×2, 55% O), 350 (70% Mg), 359 (×2, 81% Mg), 359 (×2, 79% Mg), 363 (86% O), 374 (84% O), 379 (×2, 78% O), 381 (×2, 65% Mg), 391 (97% O), 396 (81% O), 404 (×2, 56% O), 408 (81% O), 416 (×2, 76% O), 419 (×2, 66% O), 431 (×2, 79% O), 439 (97% O), 454 (94% O), 467 (96% O), 475 (×2, 94% O), 477 (×2, 93% O), 506 (69% O), 579 (×2, 94% O), 579 (×2, 95% O), 606 (80% O), 616 (×2, 94% O), 619 (×2, 93% O), 623 (97% O), 628 (94% O), 666 (×2, 95% O), 668 (×2, 95% O), 684 (86% O), 751 (99% O), 797 (93% O), 800 (96% O), 803 (97% O). In a polar crystal these are the transverse frequencies.", "Each element's frequency in cm⁻¹, if one of its atoms moved in every primitive cell, all in step, with the other atoms held, as a root mean square over sites and directions: Mg 334, Ta 226 and O 489. The root mean square of all the frequencies at Γ, with the three acoustic ones as zero, is 424 cm⁻¹."]}, "run_times": {"this_calculation": ["Our DFT code, revPBE+D3 DFPT Γ-point phonons with their ground state (30 atoms, 36 k-points): 3.4 min on 16 vCPUs (AMD EPYC)."]}}